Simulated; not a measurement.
{"formula": "La3Zn4Al2", "space_group": "C2/m", "property": "relaxed structure and formation energy", "method": {"name": "r²SCAN", "program": "dft", "known_error": "On alloys and other crystals with few anions or none in our tests, it missed measured formation enthalpies by 0.05 eV per atom and volumes by 1.5% on average. Its competing phases and elements may have used any of our builds. Put on one zero, their energies agreed within 0.13 meV per atom in nine of ten, but about one magnetic run in fifty ended in another state."}, "notes": ["The hull is built from a list of measured and predicted phases of these elements, in the same method. Most of those were relaxed by a learned potential and then loosely by DFT, which in a few left the potential's cell as it was.", "The states at the Fermi level are averaged over about 0.1 eV.", "A label such as La1 counts that element's sites, in the structure's order.", "The formation energy is relative to double hcp La, hcp Zn and fcc Al.", "Our list of phases has no other structure of this formula, so none was compared.", "r²SCAN can give a metal moments that are too large, or that the real one lacks, and can choose the wrong order."], "structure": {"cell": {"a": 11.202, "b": 4.582, "c": 8.754, "beta": 109.28}, "sites": [["La", "2a", 0, 0, 0], ["La", "4i", 0.3533, 0, 0.3215], ["Zn", "4i", 0.0899, 0, 0.4178], ["Zn", "4i", 0.2767, 0, 0.9415], ["Al", "4i", 0.3545, 0, 0.6938]], "relaxed_in": "r²SCAN", "before_relaxation": {"source": "a calculated one from the Alexandria database", "space_group": "C2/m", "cell": {"a": 11.059, "b": 4.65, "c": 8.872, "beta": 111.27}, "sites": [["La", "2a", 0, 0, 0], ["La", "4i", 0.3413, 0, 0.3266], ["Zn", "4i", 0.081, 0, 0.4129], ["Zn", "4i", 0.2856, 0, 0.9506], ["Al", "4i", 0.3721, 0, 0.7075]]}}, "values": {"formation_energy_eV_per_atom": -0.425, "energy_above_hull_meV_per_atom": 32, "cohesive_energy_eV_per_atom": 3.19, "band_gap_eV": 0.0, "states_at_fermi_level_per_eV_per_atom": 0.56, "unenhanced_sommerfeld_coefficient_mJ_per_K2_per_mol_of_atoms": 1.31, "density_g_per_cm3": 5.73, "volume_Å3_per_atom": 23.56, "magnetic_order": "ferromagnetic", "kind_of_order_is_decided_in_this_method": true, "net_moment_μB_per_formula_unit": 1.35, "dimensions_of_bonding": 3, "is_polar": false, "nearest_neighbours_Å": {"Zn–Al": 2.59, "La–Zn": 3.15}, "neighbours": {"La1": "8 Zn (2 at 3.30, 4 at 3.31 and 2 at 3.46 Å), 4 Al at 3.49 Å and 2 La at 4.03 Å", "La2": "8 Zn at 3.15 to 3.39 Å, 4 Al (2 at 3.24, 1 at 3.25 and 1 at 3.32 Å) and 2 La at 3.71 and 4.03 Å", "Zn1": "3 Al (2 at 2.64 and 1 at 3.15 Å), 1 Zn at 2.84 Å and 6 La at 3.15 to 3.46 Å", "Zn2": "1 Al at 2.59 Å, 2 Zn at 2.66 Å and 6 La at 3.15 to 3.31 Å", "Al": "4 Zn (1 at 2.59, 2 at 2.64 and 1 at 3.15 Å) and 6 La at 3.24 to 3.49 Å"}, "lowest_mixture_of_other_formulas": [{"formula": "La6Zn7Al5", "space_group": "Cm", "share_of_atoms": 0.8, "formation_energy_eV_per_atom": -0.471, "structure_is_from": "our own calculations"}, {"formula": "LaZn2", "space_group": "Imma", "share_of_atoms": 0.2, "formation_energy_eV_per_atom": -0.4, "structure_is_from": "the Materials Project"}], "energy_above_that_mixture_meV_per_atom": 32}, "notes_on_the_results": {"notes": ["DFT reaches this structure both by itself and after a learned potential has taken the relaxation's first steps. No distortion of lower symmetry was looked for, except any that an order of spins or orbitals brings, so the crystal may be unstable against one."]}, "run_times": {"relaxation_and_ground_state": ["The learned potential PET-MAD, first guess at the structure, which DFT may not use (9 atoms): 10 s on 4 vCPUs (AMD EPYC).", "r²SCAN single point, 3 runs (9 atoms): from 14 s (180 k-points, light settings) to 18 s (50 k-points, spin-polarised) on 4 vCPUs (AMD EPYC), summing to 48 s.", "r²SCAN single point, 12 runs (spin-polarised): from 12 s (9 atoms, 180 k-points, light settings) to 43 s (18 atoms, 96 k-points, light settings) on 16 vCPUs (AMD EPYC), summing to 5.1 min.", "r²SCAN relaxation, 4 runs (spin-polarised): from 14 s (9 atoms, 72 k-points, 4 steps) to 91 s (18 atoms, 256 k-points, 6 steps) on 16 vCPUs (AMD EPYC), summing to 3.0 min.", "r²SCAN single point with band energies (9 atoms, 512 k-points, bands at 264 k-points, spin-polarised): 52 s on 16 vCPUs (AMD EPYC).", "Together these used 2.5 vCPU-hours."]}}